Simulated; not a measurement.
{"formula": "Ti4Ga2CN", "space_group": "P-3m1", "property": "optical response and colour of a metal", "method": {"name": "r²SCAN", "program": "dft", "known_error": "In our tests on 21 metals, its reflectance near 633 nm missed the measured one by 4 percentage points in the median, but by 19 to 28 in copper, TiN and AuAl₂, and in an earlier test by 38 in VN."}, "notes": ["The spectrum is that of independent particles, without local fields or spin–orbit coupling. The free electrons' damping isn't calculated, but taken as 0.1 eV. The transitions between bands are smeared by 0.1 eV, and their lifetimes, which would smooth peaks and dips, are left out.", "A reflectance is a flat surface's at normal incidence, and the colour is that of its mirror reflection in daylight. They and ε are means over polarisations. The film is free-standing and has that mean ε, and the sunlight is AM1.5G. The sphere is far smaller than the wavelength, and a value for a range is a mean over photon energy.", "The lowest plasmon is taken as the first energy at which ε₁ rises through zero with an ε₂ under 2, or under 5 if that zero is sharp. The strongest peak of energy loss can lie far higher. Over 8 eV ε₁ often grazes zero, so the plasmon can be many eV wide, and another zero could have counted. Its energy hasn't been tested against measurement."], "structure": {"cell": {"a": 3.043, "c": 13.229}, "sites": [["Ti", "2d", "1/3", "2/3", 0.0868], ["Ti", "2d", "1/3", "2/3", 0.4151], ["Ga", "2d", "1/3", "2/3", 0.7482], ["C", "1a", 0, 0, 0], ["N", "1b", 0, 0, 0.5]], "relaxed_in": "r²SCAN", "starting_structure": "a calculated one, made by putting other elements into a structure from the Materials Project or the Crystallography Open Database and relaxing it with the learned potential PET-OMat"}, "values": {"unscreened_plasma_energy_of_free_electrons_eV": 3.28, "least_unscreened_plasma_energy_over_polarisations_eV": 2.67, "polarisation_of_plasmon_and_onset": "across c", "lowest_plasmon_eV": 16.11, "interband_onset_eV": null, "reflectance_percent": {"450 nm": 47, "550 nm": 56, "633 nm": 52, "650 nm": 52}, "permittivity_at_633_nm": {"ε1": 5.8, "ε2": 22}, "interband_ε2": {"0.5 eV": 35, "0.75 eV": 37, "1 eV": 29, "1.25 eV": 24, "1.5 eV": 22, "2 eV": 22, "3 eV": 14, "5 eV": 13}, "colour_CIELAB": {"L*": 78, "a*": -4, "b*": 7, "C*": 8}, "sunlight_absorbed_by_an_opaque_piece_percent": 46, "daylight_through_a_10_nm_film_percent": 20, "width_of_hyperbolic_range_eV": 0.0, "absorption_of_a_small_sphere_in_water_um2_per_um3": {"400 to 700 nm": 14, "700 to 1350 nm": 4.9}, "mean_interband_ε2_from_800_to_2500_nm": 29}, "ground_state": {"method": "r²SCAN", "program": "dft", "energy_above_hull_meV_per_atom": 1, "magnetic_order": "none"}, "notes_on_the_results": {"notes": ["The free electrons' plasma energy is 3.28 eV (3.5 across c and 2.7 along c). The plasmon is given for light polarised across c, where the crystal conducts best. That polarisation's ε₁ first rises through zero at 0.59 eV, but with an ε₂ of 38 that is too damped to count as a plasmon. The lowest zero that is sharp, or has little loss, is the plasmon at 16.11 eV.", "Up to 8 eV, the mean ε₂ of the transitions between bands has a local peak of 13 at 5.0 eV. For light polarised across c, the ε₂ of the transitions between bands is already over 1 at 0.3 eV, the lowest energy that is looked at, so no onset is given. A clear window, in which it stays under 1 just above the plasmon, is looked for only where the plasmon lies under 5 eV.", "At 633 nm, depending on the polarisation, it reflects 53% across c and 51% along c, a contrast of 2 points.", "Between 0.5 and 5 eV, a small sphere of it in water absorbs with its most prominent peak at 3.84 eV, where its cross-section for each volume is 33 μm² per μm³ and ε is 2.0 + 8.2i for the polarisation that absorbs most. The sphere's plasmon needs ε₁ near −3.5 and a small ε₂.", "From 4.66 eV to 5.34 eV, ε₁ is negative for one polarisation and positive for another, and that is the widest of several such stretches. But to count as hyperbolic it has to be larger in size than ε₂ in both, and no such range is 0.05 eV wide. Within that stretch it comes nearest at 5.12 eV, where ε is −2.4 + 12i across c and 3.2 + 16i along c."]}, "run_times": {"this_property": ["r²SCAN single point with independent-particle optics (8 atoms, 784 k-points, 97 bands, k·p interpolation between the k-points): 64 s on 4 vCPUs (AMD EPYC)."]}}